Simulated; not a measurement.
{"formula": "YSi2", "space_group": "P6/mmm", "property": "dilute substitutional solute", "of": {"solute": "P"}, "method": {"name": "r²SCAN supercell, relaxed in a fixed cell and corrected for its strain", "program": "dft", "known_error": "In pure non-magnetic metals, plain r²SCAN missed 22 measured heats of solution by 0.13 eV on average and up to 0.5, 32 changes of volume by 0.6 Å³ and up to 3.8, with transition metals' the worst, and 18 bindings with a vacancy by 0.07 eV and up to 0.2, and all three heats at saturation were 0.3 to 0.7 eV too high; no compound was checked."}, "notes": ["One atom of P took the place of one of Si or Y in a supercell of 48 atoms that repeats every 10.7 Å, and the atoms were relaxed in the fixed cell. Each of two unlike sites was calculated.", "No site between the atoms was calculated. Each relaxation kept its starting symmetry, so a lower form with less would have been missed. Zero-point motion and the entropy of vibrations are left out.", "Only the kinds of vacancy beside the solute were calculated, and the host's commonest may be another.", "The remaining notes are on the crystal's structure and ground state.", "A real form can lie above another if it is made at high pressure or temperature. DFT can also misrank two forms, as r²SCAN puts rutile above anatase, and hcp Co above bcc."], "values": {"replaces": "Si", "heat_of_solution_from_its_element_eV": -0.35, "chemical_potential_of_the_replaced_atom_for_that_heat_from_its_element_eV": 0.0, "heat_of_solution_at_saturation_eV": 1.46, "change_of_volume_Å3_per_solute_atom": 4.4, "strongest_binding_with_a_neighbouring_vacancy_eV": 0.17, "that_vacancy_is_of": "Si"}, "structure": {"cell": {"a": 4.066, "c": 4.002}, "sites": [["Y", "1a", 0, 0, 0], ["Si", "2d", "1/3", "2/3", 0.5]], "relaxed_in": "r²SCAN", "starting_structure": "a calculated one from the Materials Project"}, "ground_state": {"method": "r²SCAN", "program": "dft", "energy_above_hull_meV_per_atom": 96, "magnetic_order": "none"}, "notes_on_the_results": {"notes": ["Its heat of solution on Si is −0.35 eV, counted from black P (space group Cmce; measured enthalpies usually start from red P or else from white P, which lies higher), so dissolving it gives off heat. That is for the growth of the host that favours the solute most, with a chemical potential, counted from the element at 0 K, of 0.00 eV for Si, in equilibrium with solid Y₃Si₅ from our own calculations. It would be 2.87 eV on Y, in the growth that favours each. At saturation the heat on Si is 1.46 eV, with chemical potentials, counted from the elements at 0 K, of −1.81 eV for P and 0.00 eV for Si, in equilibrium with elemental Si and solid YP from the Materials Project. The higher that is, the less dissolves. The host lies 96 meV per atom above its competing phases, which set the chemical potentials. Its own atoms' are on average that much higher, and one element's may be several times that, which would shift the heats.", "Relaxing moves the nearest atoms: 3 Si by between 0.07 Å inwards and 0.30 Å outwards. By the cell's stress and the host's bulk modulus, each atom of P would swell the crystal by 4.4 Å³, or 23% of a mean atom's volume. No moment was put on the solute.", "Its binding energy with a vacancy of Si at 2.35 Å is 0.17 eV, so they attract. There the P, which is on Si, moves 0.05 Å towards the empty site. That is counted from the solute and the vacancy in cells of their own, with every cell corrected for its strain.", "The remaining notes are on the crystal's structure and ground state.", "Another structure of this formula, one from the Materials Project in space group I4_1/amd, lies 17 meV per atom below the crystal."]}, "run_times": {"this_property": ["Choice of a supercell: 3 s on 16 vCPUs (AMD EPYC).", "r²SCAN single point, 3 runs (3 atoms, 3,072 k-points): 8 to 15 s each on 4 vCPUs (AMD EPYC), summing to 38 s.", "r²SCAN single point, 6 runs (192 k-points): from 46 s to 2.4 min (both of those: 48 atoms) on 16 vCPUs (AMD EPYC), summing to 10 min.", "r²SCAN relaxation in a fixed cell, 8 runs (16 k-points): from 21 s (47 atoms, 5 steps) to 42 s (48 atoms, 9 steps) on 16 vCPUs (AMD EPYC), summing to 3.8 min.", "Together these used 3.8 vCPU-hours.", "Its runs, timed or not, include those on the perfect crystal, but not any shared ones behind its elements' energies and its competing phases."]}}